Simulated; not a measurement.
{"formula": "CuCrF6", "space_group": "R-3", "property": "magnetic ground state among collinear orders", "method": {"name": "r²SCAN+U (U = 1 eV on Cr)", "program": "dft", "known_error": "On oxides and halides with a U in our tests, it told rightly whether a magnet has a net moment or is an antiferromagnet in 158 of 184, missed measured ordered moments by 0.3 μB on average, and gave an order to 10 of 11 that really have none. Its competing phases and elements may have used one too. Put on one zero, their energies agreed within 0.13 meV per atom in nine of ten, but about one magnetic run in fifty ended in another state."}, "notes": ["The moments are spins alone, and a site's is that within a sphere whose radius is about 0.4 of its atom's shortest bond."], "caution": "Some of these results are doubtful; see the notes after them.", "values": {"magnetic_order": "ferrimagnetic", "kind_of_order_is_decided_in_this_method": true, "net_moment_μB_per_formula_unit": 1.0, "magnetisation_T": 0.13, "site_moments_μB": {"Cu": -1.12, "Cr": 2.18, "F": -0.09}, "list_of_orders": [{"order": "the ground state's order (spins opposed in all of the Cr–Cu pairs at 3.56 Å, none of the Cu–Cu pairs at 4.86 Å and none at 5.21 Å)", "energy_meV_per_magnetic_atom": -144}, {"order": "spins opposed in 5/6 of the Cr–Cu pairs at 3.56 Å, 1/3 of the Cu–Cu pairs at 4.86 Å and 1/3 at 5.21 Å", "energy_meV_per_magnetic_atom": -124}, {"order": "spins opposed in 2/3 of the Cr–Cu pairs at 3.56 Å, 2/3 of the Cu–Cu pairs at 4.86 Å and 2/3 at 5.21 Å", "energy_meV_per_magnetic_atom": -105}, {"order": "parallel spins", "energy_meV_per_magnetic_atom": 0}]}, "structure": {"cell": {"a": 4.824, "c": 13.17}, "sites": [["Cu", "3a", 0, 0, 0], ["Cr", "3b", 0, 0, 0.5], ["F", "18f", 0.0034, 0.3616, 0.2492]], "relaxed_in": "r²SCAN+U (U = 1 eV on Cr)", "starting_structure": "a calculated one, made by putting other elements into a structure from the Materials Project or the Crystallography Open Database and relaxing it with the learned potential PET-OMat"}, "ground_state": {"method": "r²SCAN+U", "program": "dft", "energy_above_hull_meV_per_atom": 0}, "notes_on_the_results": {"notes": ["By their coarse meshes of k-points, the list's energies can be several meV off.", "Spins are opposed in all of the Cr–Cu pairs at 3.55 Å and in none of the Cr–Cr pairs at 4.82 Å.", "This is the lowest state found from 12 collinear starts. The list's distances and energies, per Cu or Cr atom, are from rougher runs with fewer k-points, on the structure relaxed from parallel spins. With the two compared states relaxed and with the full k-points, this state lies 181 meV per Cu or Cr atom below parallel spins. The list leaves out further states, from −104 up. In the list, the state at 0 is a metal.", "The crystal has moments on Cu, which has no U, and in our tests on such compounds the gap in r²SCAN+U was typically a third of HSE06's."]}}